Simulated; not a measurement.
{"what": "Modifying a surface, as before an etch: added S, on bare Rh(100)", "coverage": "4 S atoms in the cell, which is 3.5 per nm², or 1/4 for each (1×1) cell of the unreconstructed face", "series": "The coverage changes, through 1, 4, 8, 12 and 16 in the cell.", "method": "Plane-wave PAW DFT in our DFT code, with a smooth cutoff centred on 570 eV, a Γ-centred 3×3 mesh, a dipole correction, and Gaussian smearing of 0.2 eV, extrapolated to zero. Slabs and gases were relaxed in r²SCAN+rVV10. RPBE and rev-vdW-DF2 are single points on the r²SCAN+rVV10 structures and lattice, and of those only rev-vdW-DF2 has dispersion. The cell keeps the untreated lattice, so a modified layer can be strained. Energies have no zero-point, thermal or spin–orbit terms, and none is a barrier. Each slab's energy had a search for lower electronic states, spin-polarised ones included. Each gas is the lowest of a few shapes, in each functional's own lowest spin, which needn't be the measured ground state.", "starting_surface": "Rh₈₀, over 114.8 Å². The slab was cut from the bulk crystal, with 5 atomic layers. The lowest 2 are held at the bulk's places.", "search": "Basin hopping with short anneals, on the learned potentials PET-MAD-XS and PET-MAD-S (1.6), which have no spin, tried 8,749 structures, with the added atoms on the surface, in its bonds and beneath it. The lowest structures with other added elements were also tried here, first on a learned potential. The structure shown was missed by this coverage's own search, and made from the lowest with another element in the added one's place. The surface's own atoms could move, but none was added or lost. A structure didn't count if a molecule had come off, if two like added atoms had bonded, if one lay among the held atoms, or if it stood over 6 Å above the starting top. DFT calculated 17 of them and relaxed 4, with PET-MAD-S choosing the optimiser's steps. DFT ranked them without spin, apart from the few that had a search for lower states. The lowest in this cell needn't be the real surface's form, nor one that it can reach.", "known_errors": "This kind's check against measurements passed for structures, and missed for energies and levels. In r²SCAN+rVV10, 25 bond lengths of adatoms on metals, Si and Ge were off by a mean 1.3% (0.03 Å), and the commonest site was right in all 30 layers, though for I on Ni(100) the lowest structure was a rebuilt one, and not the measured overlayer. It overbound H, O, Cl and I on metals by a mean 12% of the bond to the free atom (0.41 eV in 14 cases, against a mark of 8%), and by 28% in the four with a halogen. On those 14, rev-vdW-DF2 erred by 12% and RPBE by 5%. They take the lowest calculated coverage, which can be below the measured one. In r²SCAN+rVV10, eight changes of a work function, ionisation energy or electron affinity were off by a mean 38% (0.51 eV, against a mark of 25%), and 11 of 12 measured signs were right. The largest error was 87% (2.6 eV), for O on diamond, where the search found a rebuilt layer that the real surface needn't have. Against nine measured enthalpies of reactions among main-group gases, the bare electronic energies were off by a mean 2% (0.16 eV) in r²SCAN+rVV10, 8% in RPBE, 5% in rev-vdW-DF2 and 2% in HSE06. Against four of tungsten's fluorides, which also lack spin–orbit coupling, r²SCAN+rVV10 overbound by a mean 7% (0.9 eV). Removal energies haven't been checked against measurements, and aren't etch rates. They can jump by several eV between coverages, with how well the hole heals. Of about 1,600 whose remaining atoms another calculation also reached, a fifth were over 10% lower with the rest in its lowest known form. RPBE's removal energies can be far below the others'. In one test each on Si, TiN and HfO₂, relaxing the slabs in RPBE at its own volume raised them by 1, 5 and 19% (up to 0.65 eV), which closed under a fifth of that difference. A second search, twice as hard and from another seed, ended over 0.05 eV a cell above or below the first in 3 of 78 plain overlayers, and in 33 of 76 rebuilt layers. Those 33 differed by a median 3% of the mean reaction energy (0.04 eV), and four by over 10%. On the same structures and one k-point, VASP differed from our DFT code by a mean 0.7% in both 173 reaction energies (0.01 eV) and 100 removal energies (0.03 eV).", "doubts": ["Some of these results are doubtful; see the notes after them."], "lowest_structure_in_r²SCAN+rVV10": "The added atoms lie on the surface, and break none of its back bonds.", "reaction_energies_eV (negative is downhill)": [{"reaction": "1/2 S₂(g) → S(surface)", "mean_from_the_starting_surface": {"r²SCAN+rVV10": -3.96, "RPBE": -3.1, "rev-vdW-DF2": -3.68}, "methods_on_its_sign": "they agree", "mean_from_1_to_4_in_the_cell": {"r²SCAN+rVV10": -3.95, "RPBE": -3.1, "rev-vdW-DF2": -3.68}}, {"reaction": "S(g) → S(surface)", "mean_from_the_starting_surface": {"r²SCAN+rVV10": -6.38, "RPBE": -5.44, "rev-vdW-DF2": -6.14}, "methods_on_its_sign": "they agree"}, {"reaction": "H₂S(g) → S(surface) + H₂(g)", "mean_from_the_starting_surface": {"r²SCAN+rVV10": -3.14, "RPBE": -2.33, "rev-vdW-DF2": -2.91}, "methods_on_its_sign": "they agree"}], "taking_off_an_atom": {"about": "The energy to take one atom of the surface into the gas, alone or with ligands from within 5 Å. PET-MAD-S ranked up to 12 unlike atoms that have enough within that reach, mostly with only their own and the nearest others, and DFT relaxed what the easiest of those left behind. That had no further search, so each value is an upper bound on its reaction's energy in this cell. A lone atom was taken from a modified site. Bonds and moves are net changes, since a like atom can drop into the hole. Only these products were tried.", "from_this_surface": [{"leaves_as": "Rh(g)", "its_unpaired_electrons_in_r²SCAN+rVV10": 3, "energy_eV": {"r²SCAN+rVV10": 6.79, "RPBE": 5.73, "rev-vdW-DF2": 7.07}, "methods_on_the_sign": "they agree", "bonds_cut": {"Rh–Rh": 8, "Rh–S": 1}, "atoms_tried": 1, "largest_move_of_the_rest_Å": 0.09}], "from_the_starting_surface": [{"leaves_as": "Rh(g)", "its_unpaired_electrons_in_r²SCAN+rVV10": 3, "energy_eV": {"r²SCAN+rVV10": 6.48, "RPBE": 5.55, "rev-vdW-DF2": 6.83}, "methods_on_the_sign": "they agree", "bonds_cut": {"Rh–Rh": 8}, "atoms_tried": 1, "largest_move_of_the_rest_Å": 0.04, "doubts": ["Some of these results are doubtful; see the notes after them."], "notes_on_the_results": {"doubts": ["In r²SCAN+rVV10 the program warned of: unconfirmed nonmagnetic state."]}}]}, "the_modified_layer": {"about": "All in r²SCAN+rVV10, as means over each group. For the surface's own atoms, two numbers are the values before and after the modification. Bonds are judged by distance. A back bond joins two of the starting surface's atoms, other than H and terminal groups, and counts as broken once it's 25% longer or another atom has gone into it. ICOHP (more negative for a stronger covalent bond, and not a bond energy) and the bond order ICOBI come from our DFT code's own, still provisional projection, and compare only between bonds of the same elements. Bader's charges are left out where their basins are in doubt. Löwdin's depend on the projection, and show only trends.", "added_atoms": [{"atoms": "4 S, bonded to 4 Rh", "height_over_those_Å": 1.31, "Bader_charge_e": -0.37, "Löwdin_charge_e": -0.14, "S–Rh": {"length_Å": 2.323, "ICOHP_eV": -2.76, "ICOBI": 0.44}}], "lowest_and_highest_added_atom_over_the_starting_top_Å": [1.36, 1.36], "mean_distance_to_the_nearest_like_added_atom_Å": {"S": 5.36}, "the_surface's_atoms": [{"atoms": "16 Rh, bonded to 1 S of the added atoms", "rise_Å": 0.05, "Bader_charge_e": [-0.04, 0.06], "change_of_Löwdin_charge_e": 0.07, "back_bonds_an_atom": {"before": 8.0, "kept": 8.0}, "kept_back_bonds": {"to": "Rh", "length_Å": [2.65, 2.67], "ICOHP_eV": [-1.33, -1.22], "ICOBI": [0.267, 0.239]}}], "broken_back_bonds_in_the_cell": 0}, "levels_eV": {"work_function_before_and_after": {"r²SCAN+rVV10": [5.2, 5.34], "RPBE": [4.92, 5.06], "rev-vdW-DF2": [5.38, 5.41]}, "its_change": {"r²SCAN+rVV10": 0.14, "RPBE": 0.14, "rev-vdW-DF2": 0.03}}, "other_structures": {"others_that_r²SCAN+rVV10_relaxed_to_within_0.01_to_0.2_eV_a_cell": 1, "some_with_other_sites_or_bonds (which needn't be the next lowest)": [{"r²SCAN+rVV10_energy_above_this_one_eV_a_cell": 1.12, "added_atoms": "4 S bonded to 4 Rh. Broken bonds of the surface's own: 8. New ones: 4."}]}, "structure": {"about": "Relaxed in r²SCAN+rVV10, in Cartesian Å, and without its 32 deepest atoms.", "cell": [[10.714, 0.0, 0.0], [0.0, 10.714, 0.0], [0.0, 0.0, 27.0]], "added": ["S 5.36 8.04 10.87", "S 0.00 8.04 10.87", "S 0.00 2.68 10.87", "S 5.36 2.68 10.87"], "others": ["Rh 6.71 9.39 9.56", "Rh 9.36 9.39 9.56", "Rh 9.36 4.03 9.56", "Rh 4.00 9.39 9.56", "Rh 6.71 4.03 9.56", "Rh 1.36 6.68 9.56", "Rh 1.36 4.03 9.56", "Rh 4.00 4.03 9.56", "Rh 6.71 6.68 9.56", "Rh 6.71 1.32 9.56", "Rh 9.36 6.68 9.56", "Rh 9.36 1.32 9.56", "Rh 1.36 9.39 9.56", "Rh 1.36 1.32 9.56", "Rh 4.00 6.68 9.56", "Rh 4.00 1.32 9.56", "Rh 5.36 0.00 7.70", "Rh 0.00 5.36 7.70", "Rh 10.71 0.00 7.70", "Rh 5.36 5.36 7.70", "Rh 8.04 8.04 7.70", "Rh 2.68 8.04 7.70", "Rh 2.68 2.68 7.70", "Rh 8.04 2.68 7.70", "Rh 5.36 8.04 7.68", "Rh 5.36 2.68 7.68", "Rh 10.71 8.04 7.68", "Rh 10.71 2.68 7.68", "Rh 8.04 5.36 7.67", "Rh 8.04 10.71 7.67", "Rh 2.68 5.36 7.67", "Rh 2.68 10.71 7.67", "Rh 4.02 6.70 5.79", "Rh 4.02 1.34 5.79", "Rh 6.69 6.70 5.79", "Rh 6.69 1.34 5.79", "Rh 9.38 1.34 5.79", "Rh 1.33 6.70 5.79", "Rh 1.33 9.37 5.79", "Rh 1.33 1.34 5.79", "Rh 4.02 4.01 5.79", "Rh 4.02 9.37 5.79", "Rh 6.69 4.01 5.79", "Rh 6.69 9.37 5.79", "Rh 9.38 4.01 5.79", "Rh 9.38 6.70 5.79", "Rh 9.38 9.37 5.79", "Rh 1.33 4.01 5.79"]}, "notes_on_the_results": {"doubts": ["In r²SCAN+rVV10 the program warned of: unconfirmed nonmagnetic state.", "Of the starting surface: In r²SCAN+rVV10 the program warned of: unconfirmed nonmagnetic state."]}, "run_times": ["r²SCAN+rVV10 relaxation of the starting surface in our DFT code, with other functionals' single points (80 atoms): 3,024 s on 16 vCPUs (AMD EPYC).", "r²SCAN+rVV10 relaxations of a gas in our DFT code, with other functionals' single points, 5 runs (1 to 3 atoms): 29 to 671 s each on 8 vCPUs (AMD EPYC).", "relaxations with the treatment undone, on the learned potential PET-MAD-S (1.6): 25 s on 32 vCPUs (Intel Xeon 6975P-C).", "r²SCAN+rVV10 relaxations of the surfaces that products leave behind, in our DFT code, with other functionals' single points, 2 runs (79 to 83 atoms): 1,570 to 3,352 s each on 32 vCPUs (AMD EPYC, AMD EPYC 9755).", "basin hopping on the learned potentials PET-MAD-XS and PET-MAD-S (1.6), 2 runs (84 atoms): 801 to 869 s each on 16 vCPUs (AMD EPYC, Intel Xeon).", "r²SCAN+rVV10 relaxations of a coverage's candidates in our DFT code, with other functionals' single points, 2 runs (84 atoms): 6,490 to 13,647 s each on 32 vCPUs (Intel Xeon, Intel Xeon Platinum 8488C).", "relaxations with a learned potential, and not DFT (84 atoms): 1 s on one shared H100."]}